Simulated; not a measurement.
{"formula": "YOF", "space_group": "P2_1/c", "property": "shifts of the vibrations at Γ with pressure", "method": {"name": "harmonic modes at Γ, from force constants by perturbation theory in r²SCAN, in cells with 2% less and more volume, with the shape and atoms relaxed", "program": "The DFT code, with our own scripts for the modes and their slopes", "known_error": "In our tests on 14 insulators without moments, half of 62 measured slopes, all under 10 cm⁻¹ per GPa, were met within 0.4, and nine in ten within 1.1."}, "notes": ["A Grüneisen parameter is −d ln ν/d ln V, and a slope is that times the frequency over the bulk modulus, both at zero pressure and 0 K.", "In our tests, two codes' Grüneisen parameters differed by up to 0.15 for lines above 170 cm⁻¹, and mostly by up to 0.4 for those from 90 to 150, and none under 90 was compared. For a line near 90 cm⁻¹ that pressure softens fast, they were −5.9 and −4.4.", "Polar modes are taken at their transverse frequencies.", "The cell's angles change too, so the axes' changes needn't add up to the volume's.", "The remaining notes are on the crystal's structure and ground state.", "The gap in r²SCAN is typically 20 to 30% too narrow, by our tests."], "values": {"highest_mode_slope_cm-1_per_GPa": 5.2, "highest_mode_gruneisen_parameter": 1.07, "least_gruneisen_parameter_of_modes_from_50_cm-1": -9.2, "modes": [{"frequency_cm-1": 62, "symmetry": "Ag", "allowed_in": "Raman", "gruneisen_parameter": -9.2, "slope_cm-1_per_GPa": -4.5, "kinetic_energy_and_motion": "F 97%"}, {"frequency_cm-1": 136, "symmetry": "Bu", "allowed_in": "infrared", "gruneisen_parameter": -1.1, "slope_cm-1_per_GPa": -1.2, "kinetic_energy_and_motion": "F 86%"}, {"frequency_cm-1": 144, "symmetry": "Au", "allowed_in": "infrared", "gruneisen_parameter": -0.6, "slope_cm-1_per_GPa": -0.7, "kinetic_energy_and_motion": "F 85%"}, {"frequency_cm-1": 162, "symmetry": "Ag", "allowed_in": "Raman", "gruneisen_parameter": 1.1, "slope_cm-1_per_GPa": 1.4, "kinetic_energy_and_motion": "Y 94%"}, {"frequency_cm-1": 172, "symmetry": "Au", "allowed_in": "infrared", "gruneisen_parameter": 0.97, "slope_cm-1_per_GPa": 1.3, "kinetic_energy_and_motion": "Y 93%"}, {"frequency_cm-1": 177, "symmetry": "Ag", "allowed_in": "Raman", "gruneisen_parameter": 1.01, "slope_cm-1_per_GPa": 1.4, "kinetic_energy_and_motion": "Y 97%"}, {"frequency_cm-1": 182, "symmetry": "Bg", "allowed_in": "Raman", "gruneisen_parameter": 1.0, "slope_cm-1_per_GPa": 1.4, "kinetic_energy_and_motion": "Y 69%, F 30%"}, {"frequency_cm-1": 191, "symmetry": "Bg", "allowed_in": "Raman", "gruneisen_parameter": 0.67, "slope_cm-1_per_GPa": 1.0, "kinetic_energy_and_motion": "Y 94%"}, {"frequency_cm-1": 197, "symmetry": "Au", "allowed_in": "infrared", "gruneisen_parameter": 1.49, "slope_cm-1_per_GPa": 2.3, "kinetic_energy_and_motion": "Y 95%"}, {"frequency_cm-1": 201, "symmetry": "Bg", "allowed_in": "Raman", "gruneisen_parameter": 0.16, "slope_cm-1_per_GPa": 0.2, "kinetic_energy_and_motion": "F 67%, Y 32%"}, {"frequency_cm-1": 225, "symmetry": "Bu", "allowed_in": "infrared", "gruneisen_parameter": 1.71, "slope_cm-1_per_GPa": 3.0, "kinetic_energy_and_motion": "F 88%; stretches Y–F"}, {"frequency_cm-1": 243, "symmetry": "Ag", "allowed_in": "Raman", "gruneisen_parameter": 1.66, "slope_cm-1_per_GPa": 3.2, "kinetic_energy_and_motion": "F 84%; stretches Y–F"}, {"frequency_cm-1": 273, "symmetry": "Bg", "allowed_in": "Raman", "gruneisen_parameter": 1.84, "slope_cm-1_per_GPa": 3.9, "kinetic_energy_and_motion": "Y 50%, F 44%; stretches Y–F"}, {"frequency_cm-1": 278, "symmetry": "Au", "allowed_in": "infrared", "gruneisen_parameter": 2.59, "slope_cm-1_per_GPa": 5.6, "kinetic_energy_and_motion": "F 94%; stretches Y–F"}, {"frequency_cm-1": 293, "symmetry": "Ag", "allowed_in": "Raman", "gruneisen_parameter": 1.15, "slope_cm-1_per_GPa": 2.6, "kinetic_energy_and_motion": "Y 93%"}, {"frequency_cm-1": 298, "symmetry": "Bu", "allowed_in": "infrared", "gruneisen_parameter": 1.54, "slope_cm-1_per_GPa": 3.6, "kinetic_energy_and_motion": "Y 84%"}, {"frequency_cm-1": 303, "symmetry": "Au", "allowed_in": "infrared", "gruneisen_parameter": 2.17, "slope_cm-1_per_GPa": 5.2, "kinetic_energy_and_motion": "O 49%, F 46%; stretches Y–F and Y–O"}, {"frequency_cm-1": 307, "symmetry": "Bg", "allowed_in": "Raman", "gruneisen_parameter": 1.1, "slope_cm-1_per_GPa": 2.7, "kinetic_energy_and_motion": "Y 45%, F 36%, O 19%"}, {"frequency_cm-1": 313, "symmetry": "Ag", "allowed_in": "Raman", "gruneisen_parameter": 2.21, "slope_cm-1_per_GPa": 5.4, "kinetic_energy_and_motion": "F 55%, O 42%; stretches Y–F"}, {"frequency_cm-1": 315, "symmetry": "Bu", "allowed_in": "infrared", "gruneisen_parameter": 1.49, "slope_cm-1_per_GPa": 3.7, "kinetic_energy_and_motion": "O 91%; stretches Y–O"}, {"frequency_cm-1": 332, "symmetry": "Ag", "allowed_in": "Raman", "gruneisen_parameter": 1.92, "slope_cm-1_per_GPa": 5.0, "kinetic_energy_and_motion": "O 95%; stretches Y–O"}, {"frequency_cm-1": 334, "symmetry": "Bg", "allowed_in": "Raman", "gruneisen_parameter": 1.58, "slope_cm-1_per_GPa": 4.1, "kinetic_energy_and_motion": "F 52%, O 42%; stretches Y–F"}, {"frequency_cm-1": 348, "symmetry": "Bu", "allowed_in": "infrared", "gruneisen_parameter": 2.25, "slope_cm-1_per_GPa": 6.2, "kinetic_energy_and_motion": "F 60%, Y 28%; stretches Y–F"}, {"frequency_cm-1": 355, "symmetry": "Au", "allowed_in": "infrared", "gruneisen_parameter": 1.92, "slope_cm-1_per_GPa": 5.3, "kinetic_energy_and_motion": "O 70%, Y 16%; stretches Y–O"}, {"frequency_cm-1": 386, "symmetry": "Bu", "allowed_in": "infrared", "gruneisen_parameter": 2.17, "slope_cm-1_per_GPa": 6.6, "kinetic_energy_and_motion": "O 86%; stretches Y–O"}, {"frequency_cm-1": 391, "symmetry": "Au", "allowed_in": "infrared", "gruneisen_parameter": 1.54, "slope_cm-1_per_GPa": 4.7, "kinetic_energy_and_motion": "O 61%, F 36%; stretches Y–O and Y–F"}, {"frequency_cm-1": 399, "symmetry": "Ag", "allowed_in": "Raman", "gruneisen_parameter": 1.69, "slope_cm-1_per_GPa": 5.3, "kinetic_energy_and_motion": "F 55%, O 43%; stretches Y–F"}, {"frequency_cm-1": 409, "symmetry": "Bg", "allowed_in": "Raman", "gruneisen_parameter": 1.86, "slope_cm-1_per_GPa": 6.0, "kinetic_energy_and_motion": "F 64%, O 34%; stretches Y–F"}, {"frequency_cm-1": 510, "symmetry": "Bg", "allowed_in": "Raman", "gruneisen_parameter": 1.19, "slope_cm-1_per_GPa": 4.8, "kinetic_energy_and_motion": "O 98%; stretches Y–O"}, {"frequency_cm-1": 515, "symmetry": "Bu", "allowed_in": "infrared", "gruneisen_parameter": 0.92, "slope_cm-1_per_GPa": 3.7, "kinetic_energy_and_motion": "O 77%, F 20%; stretches Y–O"}, {"frequency_cm-1": 525, "symmetry": "Ag", "allowed_in": "Raman", "gruneisen_parameter": 1.3, "slope_cm-1_per_GPa": 5.4, "kinetic_energy_and_motion": "O 99%; stretches Y–O"}, {"frequency_cm-1": 607, "symmetry": "Au", "allowed_in": "infrared", "gruneisen_parameter": 1.07, "slope_cm-1_per_GPa": 5.1, "kinetic_energy_and_motion": "O 98%; stretches Y–O"}, {"frequency_cm-1": 611, "symmetry": "Bg", "allowed_in": "Raman", "gruneisen_parameter": 1.07, "slope_cm-1_per_GPa": 5.2, "kinetic_energy_and_motion": "O 97%; stretches Y–O"}], "bulk_modulus_GPa": 127, "percent_change_of_axes_for_1_percent_of_volume": {"a": 0.39, "b": 0.33, "c": 0.31}}, "structure": {"cell": {"a": 5.607, "b": 5.502, "c": 5.596, "beta": 99.7}, "sites": [["Y", "4e", 0.1953, 0.0245, 0.2863], ["O", "4e", 0.036, 0.7478, 0.51], ["F", "4e", 0.4468, 0.1868, 0.6422]], "relaxed_in": "r²SCAN", "starting_structure": "a calculated one from the Alexandria database"}, "ground_state": {"method": "r²SCAN", "program": "dft", "energy_above_hull_meV_per_atom": 6, "magnetic_order": "none"}, "notes_on_the_results": {"notes": ["A separate calculation of its harmonic spectrum, by frozen waves, found no imaginary mode at its own wavevectors.", "The remaining notes are on the crystal's structure and ground state.", "The crystal lies 6 meV per atom above another structure of this formula, a measured one (COD 2106385) in space group R-3m."]}, "run_times": {"this_property": ["r²SCAN relaxation in a fixed cell, 9 runs (12 atoms, 224 k-points): from 6 s (1 step) to 15 s (5 steps) on 16 vCPUs (AMD EPYC), summing to 1.7 min.", "r²SCAN DFPT Γ-point phonons with their ground state, 3 runs (12 atoms, 60 k-points): 17 to 19 s each on 16 vCPUs (AMD EPYC), summing to 53 s.", "Together these used 41 vCPU-minutes."]}}